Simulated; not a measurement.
{"formula": "ZrRu4Sn3", "space_group": "I4/mmm", "property": "plasma frequency and Fermi velocity", "method": {"name": "r²SCAN", "program": "The DFT code and BoltzTraP2 26.3.1", "known_error": "In our tests on 28 metals, its plasma frequencies missed the measured ones by 13% in the median and were mostly too high, most of all in the magnets Fe and FeSn, at 1.7 and 2.6 times the measured."}, "notes": ["BoltzTraP2 interpolated the bands from 6875 irreducible k-points. The sums over the Fermi surface are at 300 K, without spin–orbit coupling. The plasma frequency is Drude's, unscreened. All electrons are taken to have one mean free path λ, which isn't calculated. Correlations that make electrons heavier are left out."], "values": {"plasma_frequency_eV": 2.4, "rms_fermi_velocity_1e5_m_per_s": 3.81, "resistivity_times_mean_free_path_1e-16_ohm_m2": 42.8, "lowest_plasma_frequency_eV": 1.87, "highest_plasma_frequency_eV": 2.62, "resistivity_times_mean_free_path_along_best_axis_1e-16_ohm_m2": 38.8, "resistivity_times_mean_free_path_along_worst_axis_1e-16_ohm_m2": 54.1}, "structure": {"cell": {"a": 4.538, "c": 12.838}, "sites": [["Zr", "2a", 0, 0, 0], ["Ru", "8g", 0, 0.5, 0.1272], ["Sn", "2b", 0, 0, 0.5], ["Sn", "4e", 0, 0, 0.2483]], "relaxed_in": "r²SCAN", "starting_structure": "a calculated one from the Alexandria database"}, "ground_state": {"method": "r²SCAN", "program": "dft", "energy_above_hull_meV_per_atom": 34, "magnetic_order": "none"}, "notes_on_the_results": {"notes": ["The plasma frequency is 2.62 eV in the ab plane and 1.87 along c, with a root mean square of 2.40. On their own k-mesh, these sums have 0.25 states per eV and atom at the Fermi level.", "The resistivity times λ is 38.8 × 10⁻¹⁶ Ω m² in the ab plane and 54.1 along c, with a harmonic mean of 42.8."]}, "run_times": {"this_property": ["r²SCAN single point with band energies, 2 runs (8 atoms, 400 k-points): 14 s (bands at 65 k-points) and 21 s (bands at 153 k-points) on 4 vCPUs (AMD EPYC).", "r²SCAN single point with band energies, 14 runs (8 atoms, 400 k-points): from 9 s (bands at 338 k-points) to 27 s (bands at 1,375 k-points) on 16 vCPUs (AMD EPYC), summing to 4.0 min.", "BoltzTraP2, band interpolation and Boltzmann transport, 5 runs (8 atoms, 7 bands): from 5 s (338 irreducible k-points) to 46 s (2,326 irreducible k-points) on 4 vCPUs (AMD EPYC), summing to 77 s.", "BoltzTraP2, band interpolation and Boltzmann transport (8 atoms, 7 bands, 6,875 irreducible k-points): 3.0 min on 32 vCPUs (AMD EPYC).", "Together these used 2.8 vCPU-hours."]}}